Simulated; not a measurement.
{"property": "cleavage", "host": "Ag", "host_structure": "fcc", "plane": "(1 0 0)", "series": ["The cleavage of fcc Ag", "The cleavage of fcc crystals on (1 0 0)"], "definition": "The work of separation is the energy to part the crystal at a cut, per unit area, and so is the sum of the two new faces' energies. The rigid one moves the two sides apart with no atom relaxed, and the traction is its slope with the opening. The cut is the one with the lowest relaxed work that was found in the plane's own cell, and the lowest work also counts any wider cell that was searched. Griffith's toughness is the stress intensity at which a sharp mode-I crack on this plane releases the lowest work, by anisotropic elasticity in plane strain. It is given as a range over the directions of the crack's front. It leaves out lattice trapping and plastic flow, so a ductile metal's real toughness is far higher. The z axis is the plane's normal, so a slab's upper face is (1 0 0).", "method": "r²SCAN in VASP 6.6.1 (a patched build), on 8 atoms that are 16.4 Å thick, in a cell of 2.90 × 2.90 Å, with about 12.5 Å of vacuum once they're apart. The learned potential PET-MAD ranked 1 cut of the plane's own cell, and searched the lowest for other forms, in 32 relaxations from shakes and bursts of heat. It searched 2 doubled cells and the 2×2 one likewise, for reconstructions and stepped cuts, in 271 more. r²SCAN then relaxed the starts that are listed, and every value and structure here is DFT's. No atom was added or removed, and a reconstruction of a longer period would be missed. Proposed forms in which a layer peels off, or a whole dense plane of a clean face slides onto other sites, were left out, since in a metastable crystal they begin another phase. The slab's middle, with 2 of its atoms, was held as in the crystal. The rest was relaxed on 196 k-points, and the energy is on 512 k-points, with Methfessel–Paxton smearing of 0.3 eV and, where its faces differ, a dipole correction. A relaxation had that only if the slab has a gap and its two vacuum levels differ by over 1 eV. The closed cell has the same points in the plane, and its cut was opened by lengthening its third vector, with fewer points along that as it opens, which can move the curve's tail by up to 3% of the work. All values are from plane waves to 600 eV and the PAW dataset Ag_sv_GW. Stresses were corrected for the basis's Pulay stress. The clean cells were run without spin. PBEsol, RPBE and r²SCAN+rVV10 repeated the key energies, and the traction at r²SCAN's peak, as single points on its structures, strained to their own lattices, but for r²SCAN+rVV10, which is on r²SCAN's. The other functionals had the starting moments of r²SCAN's magnetic states, and tried no others. Bader's charges are from critic2. Neighbours are listed out to 3.54 Å, or to 1.22 times the nearest one's distance if that is more, and gaps are those on the k-mesh. There is no spin–orbit coupling, zero-point motion or temperature.", "known_errors": "The main method missed its check against published measurements, most of them taken from abstracts or at second hand: Griffith's toughness was off by 64% (1.3 MPa√m) at the median of 12 measured planes of metallic crystals, and too low in 9, as plastic flow adds to the real one, and the order was right in 60% of the pairs whose measurements differ by over 30%. The plane of lowest toughness was one that is seen to cleave most readily in 36 of 47 crystals. In a sample of planes, a finer k-mesh or a thicker slab moved the work by under 1%, but by 3% where a face reconstructs deeply. Single points in a second code, our DFT code, on the same structures gave most works within 2%, and all within about 4%. With dispersion a slab still attracts its images: twice the vacuum raised such functionals' works by up to 0.013 J/m², which is 3% of a layered crystal's. A harder search of the wider cells was then added wherever a wider form competes, except in metallic elements, but such a plane may have a still lower one. The traction is that of the cut of the lowest rigid work, and on the learned potential another cut's peak is over 10% lower in 4% of planes.", "rigid_work_of_separation_J_per_m2": {"r2SCAN": 2.03, "PBEsol": 2.25, "RPBE": 1.256, "r2SCAN+rVV10": 2.57}, "relaxed_work_of_separation_J_per_m2": {"r2SCAN": 2.02, "PBEsol": 2.25, "RPBE": 1.251, "r2SCAN+rVV10": 2.55}, "agreement_on_the_lowest_work": "The methods span 1.3 J/m², or 64% of their mean size.", "peak_traction_GPa": {"r2SCAN": 12.5, "PBEsol": 14.9, "RPBE": 8.89, "r2SCAN+rVV10": 14.3}, "agreement_on_the_traction": "The methods span 6.01 GPa, or 48% of their mean size.", "opening_at_the_peak_r2SCAN_ang": 0.6, "Griffith_toughness_r2SCAN_MPa_sqrt_m": [0.397, 0.422], "stiffness_along_the_normal_r2SCAN_GPa": 122, "cut": {"bonds_broken_in_the_cell": "4 Ag–Ag of 2.90 Å", "outermost_atoms": "1 Ag on both faces", "gap_between_its_atomic_planes_ang": 2.05, "bonds_broken_per_nm2": 47.5, "rigid_work_per_broken_bond_r2SCAN_eV": 0.27}, "perfect_crystal_r2SCAN": {"space_group": "Fm-3m (225)", "conventional_cell_to_which_the_indices_refer": {"a_ang": 4.106}, "atoms": [{"element": "Ag", "neighbours_ang": "12 Ag at 2.903", "bader_charge_e": 0.0}]}, "rigid_opening_r2SCAN": {"columns": ["opening_ang", "energy_J_per_m2", "traction_GPa"], "rows": ["0 | 0.0 | 0.02", "0.15 | 0.054 | 6.63", "0.3 | 0.185 | 10.4", "0.45 | 0.356 | 12.1", "0.6 | 0.543 | 12.5", "0.8 | 0.789 | 11.9", "1.05 | 1.065 | 10.2", "1.4 | 1.381 | 7.5", "1.9 | 1.675 | 4.44", "2.6 | 1.888 | 1.95", "3.6 | 1.997 | 0.46", "apart | 2.033 | –"]}, "starts_on_the_coarser_mesh_r2SCAN": [{"start": "the rigid cut", "work_J_per_m2": 2.02, "ended": "as the one given"}, {"start": "a shake of the best", "work_J_per_m2": 2.02}], "relaxed_slab_r2SCAN": {"work_function_eV": 4.21, "outermost_atoms_of_either_face": [{"element": "Ag", "depth_ang": 0.0, "moved_outwards_ang": -0.06, "moved_sideways_ang": 0.0, "neighbours_ang": "4 Ag at 2.868, 4 Ag at 2.903", "bader_charge_e": -0.02}, {"element": "Ag", "depth_ang": 2.0, "moved_outwards_ang": -0.01, "moved_sideways_ang": 0.0, "neighbours_ang": "4 Ag at 2.868, 8 Ag at 2.902", "bader_charge_e": 0.02}], "structure": {"cell_ang": [[2.903, 0.0, 0.0], [0.0, 2.903, 0.0], [0.0, 0.0, 26.9]], "atoms_ang": ["Ag 1.452 1.452 6.309", "Ag 2.903 2.903 8.311", "Ag 4.355 4.355 10.361", "Ag 5.807 5.807 12.409", "Ag 7.259 7.259 14.462", "Ag 8.710 8.710 16.510", "Ag 10.162 10.162 18.560", "Ag 11.614 11.614 20.562"]}}, "run_times": ["r²SCAN relaxation of the crystal, in VASP (1 atoms): 276 s on 16 vCPUs (AMD EPYC).", "a search of cuts and their faces on the learned potential PET-MAD (8 atoms): 52 s on 16 vCPUs (Intel Xeon).", "r²SCAN relaxation of a slab, in VASP (8 atoms): 474 s on 16 vCPUs (AMD EPYC).", "r²SCAN relaxation of a slab, from a shake, in VASP (8 atoms): 901 s on 16 vCPUs (Intel Xeon).", "r²SCAN single point of the closed cell, in VASP (8 atoms): 814 s on 16 vCPUs (AMD EPYC).", "r²SCAN single point of a slab, in VASP, 2 runs (8 atoms): 284 to 538 s each on 16 vCPUs (AMD EPYC, Intel Xeon).", "r²SCAN single point of a partly opened cut, in VASP, 10 runs (8 atoms): 380 to 914 s each on 16 vCPUs (AMD EPYC, Intel Xeon).", "PBEsol relaxation of the crystal, in VASP (1 atoms): 75 s on 16 vCPUs (AMD EPYC).", "PBEsol single point of the closed cell, in VASP (8 atoms): 250 s on 16 vCPUs (Intel Xeon).", "PBEsol single point of a slab, in VASP, 2 runs (8 atoms): 250 to 259 s each on 16 vCPUs (AMD EPYC).", "PBEsol single point of a partly opened cut, in VASP (8 atoms): 347 s on 16 vCPUs (AMD EPYC).", "RPBE relaxation of the crystal, in VASP (1 atoms): 79 s on 16 vCPUs (AMD EPYC).", "RPBE single point of the closed cell, in VASP (8 atoms): 311 s on 16 vCPUs (Intel Xeon).", "RPBE single point of a slab, in VASP, 2 runs (8 atoms): 252 to 306 s each on 16 vCPUs (AMD EPYC).", "RPBE single point of a partly opened cut, in VASP (8 atoms): 483 s on 16 vCPUs (AMD EPYC).", "r²SCAN+rVV10 single point of the closed cell, in VASP (8 atoms): 817 s on 16 vCPUs (AMD EPYC).", "r²SCAN+rVV10 single point of a slab, in VASP, 2 runs (8 atoms): 421 to 491 s each on 16 vCPUs (AMD EPYC).", "r²SCAN+rVV10 single point of a partly opened cut, in VASP (8 atoms): 796 s on 16 vCPUs (AMD EPYC).", "a search of faces in a wider cell on the learned potential PET-MAD, 3 runs (16 to 32 atoms): 92 to 507 s each on 16 vCPUs (Intel Xeon).", "r²SCAN phonons and stiffness of the unstrained crystal, in VASP (32 atoms): 4,095 s on 32 vCPUs (AMD EPYC)."]}